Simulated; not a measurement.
{"formula": "NbO2I", "space_group": "Pnma", "property": "lattice thermal conductivity", "of": {"temperature_K": 300}, "method": {"name": "the phonons' Boltzmann equation with three-phonon, four-phonon and isotope scattering, and wave-like tunnelling between branches, on forces from r²SCAN+rVV10", "program": "The DFT code, phono3py 4.13 and FourPhonon 1.3, with our own scripts for the force constants", "known_error": "In our test of r²SCAN+rVV10 near 300 K on 14 crystals of layers or chains, and none of molecules, it was typically a factor of 1.4 from the measured value, and mostly too high."}, "notes": ["The crystal is taken as perfectly ordered, and any mixing of its elements on one kind of site, as in a solid solution, would usually lower the conductivity, and greatly if their masses differ widely.", "The conductivity is a mean over directions, for the perfect lattice as it is at 0 K, whether or not that survives to this temperature.", "The force constants were fitted to the forces in 86 randomly displaced supercells, with Born charges found by perturbation theory with r²SCAN.", "Across weak bonds the value is the least sure: in three layered crystals, other random supercells moved it by 11 to 24%, and the ratio of the best direction to the worst by up to 37%.", "The strongest bonds set the cubic forces' share, which says little of a loosely held atom.", "The carriers' medians are weighted by the heat that each mode carries, and that of the free path needn't be the product of the other two. These medians follow whichever modes still carry the heat, so more scattering can raise them.", "The carriers' speed along a direction is only its part that way, and the figures that name no direction are of the mean.", "Branches are counted from the lowest at each wavevector.", "The phonons' mesh has 507 wavevectors, and a listed mode's share of the heat is that of all its equivalent wavevectors together. The modes nearest Γ also stand for the longer waves that the mesh misses, so their shares, and those of the lowest frequencies, depend on the mesh.", "Tunnelling between branches is in the conductivity, and is left out of the shares of the heat and of the medians.", "Wavevectors q are in the reciprocal axes of the conventional cell.", "The values leave out spin–orbit coupling.", "The remaining notes are on the crystal's structure and ground state.", "The gap in r²SCAN+rVV10 is typically 20 to 30% too narrow, by our tests."], "caution": "Some of these results are doubtful; see the notes after them.", "values": {"conductivity_W_per_m_K": 8.0, "conductivity_by_axis_W_per_m_K": {"a": 1.2, "b": 11, "c": 12}, "isotopically_pure_conductivity_W_per_m_K": 8.1, "conductivity_in_100_nm_grains_W_per_m_K": 5.8, "conductivity_by_axis_within_one_100_nm_grain_W_per_m_K": {"a": 0.56, "b": 7.7, "c": 8.9}, "frequency_below_which_heat_is_carried_in_100_nm_grains_cm-1": {"50%": 83, "90%": 522}, "percent_of_heat_by_the_lowest_three_branches_in_100_nm_grains": 25, "lattice_thermal_diffusivity_mm2_per_s": 4.6, "isochoric_heat_capacity_MJ_per_m3_K": 1.74, "heat_carriers": {"median_free_path_nm": 25, "median_speed_km_per_s": 2.3, "median_lifetime_ps": 15, "percent_of_heat_capacity_that_carries_half_the_heat": 4.4}, "heat_carriers_along_the_best_direction": {"median_speed_km_per_s": 2.3, "median_lifetime_ps": 14, "percent_of_heat_capacity_that_carries_half_the_heat": 3.8}, "heat_carriers_along_the_worst_direction": {"median_speed_km_per_s": 1.5, "median_lifetime_ps": 76, "percent_of_heat_capacity_that_carries_half_the_heat": 0.07}, "frequency_below_which_heat_is_carried_cm-1": {"50%": 62, "90%": 298}, "percent_of_heat_by_frequency_cm-1": {"0 to 100": 68, "100 to 200": 12, "200 to 300": 10, "300 to 400": 1, "400 to 500": 1, "500 to 600": 2, "600 to 700": 2, "over 700": 4}, "percent_of_heat_by_branch": {"1": 13, "2": 13, "3": 8, "4": 7, "5": 11, "6": 7, "7 to 48": 40}, "modes_that_carry_the_most_heat": [{"branch": 2, "at": "q = (0, 0, 1/13)", "equivalent_wavevectors": 2, "frequency_cm-1": 16, "speed_km_per_s": 2.3, "lifetime_ps": 250, "percent_of_heat": 1.9}, {"branch": 5, "at": "q = (1/3, 1/13, 0)", "equivalent_wavevectors": 4, "frequency_cm-1": 41, "speed_km_per_s": 5.1, "lifetime_ps": 27, "percent_of_heat": 1.6}, {"branch": 5, "at": "q = (1/3, 1/13, 1/13)", "equivalent_wavevectors": 8, "frequency_cm-1": 46, "speed_km_per_s": 4.1, "lifetime_ps": 23, "percent_of_heat": 1.6}, {"branch": 2, "at": "q = (0, 1/13, 0)", "equivalent_wavevectors": 2, "frequency_cm-1": 17, "speed_km_per_s": 2.4, "lifetime_ps": 190, "percent_of_heat": 1.6}, {"branch": 2, "at": "q = (1/3, 1/13, 0)", "equivalent_wavevectors": 4, "frequency_cm-1": 19, "speed_km_per_s": 2.2, "lifetime_ps": 140, "percent_of_heat": 1.6}, {"branch": 6, "at": "q = (1/3, 1/13, 1/13)", "equivalent_wavevectors": 8, "frequency_cm-1": 48, "speed_km_per_s": 3.9, "lifetime_ps": 25, "percent_of_heat": 1.2}, {"branch": 5, "at": "q = (0, 1/13, 0)", "equivalent_wavevectors": 2, "frequency_cm-1": 39, "speed_km_per_s": 5.3, "lifetime_ps": 27, "percent_of_heat": 1.1}, {"branch": 6, "at": "q = (1/3, 1/13, 0)", "equivalent_wavevectors": 4, "frequency_cm-1": 43, "speed_km_per_s": 4.6, "lifetime_ps": 31, "percent_of_heat": 1.0}], "heat_capacity_weighted_anharmonic_linewidth_percent_of_frequency": 1.6, "cubic_forces_at_classical_thermal_displacements_percent_of_harmonic": 14, "four_phonon_percent_of_heat_carrying_phonons_scattering": 7, "tunnelling_percent_of_conductivity": 2}, "structure": {"cell": {"a": 20.953, "b": 3.763, "c": 3.917}, "sites": [["Nb", "4c", 0.0662, 0.25, 0.0473], ["O", "4c", 0.0723, 0.25, 0.5041], ["O", "4c", 0.4679, 0.25, 0.4948], ["I", "4c", 0.3251, 0.25, 0.4984]], "relaxed_in": "r²SCAN+rVV10", "starting_structure": "a calculated one from the Materials Project"}, "ground_state": {"method": "r²SCAN+rVV10", "program": "dft", "energy_above_hull_meV_per_atom": 0, "magnetic_order": "none"}, "notes_on_the_results": {"notes": ["The conductivity would be 9% higher without four-phonon scattering, and 5% lower in the relaxation-time approximation.", "Our own correction for the longest sound waves, which phono3py's mesh samples poorly, gives 8% of the conductivity.", "The grains' walls are taken to scatter every phonon. The conductivity in grains includes 0.17 W/(m K) of tunnelling, which was calculated again with the walls' scattering added to the modes' widths. The values by axis within one grain include tunnelling.", "By the fitted force constants, the lowest optical mode at Γ is 18 cm⁻¹, moving the atoms mostly along c, with 46% of its kinetic energy on I, 40% on Nb and 14% on O; and the lowest mode of the waves that double the cell, at q = (1/2, 0, 0), is 12 cm⁻¹, moving the atoms mostly along c, with 49% of its kinetic energy on I, 38% on Nb and 13% on O. Under 40 cm⁻¹ the fit can be off by tens of cm⁻¹, and can hide a weak instability. A mode can be low because its atoms are heavy, so these shares needn't show which atom is held most loosely.", "In its harmonic spectrum, by frozen waves, a mode at Γ or on the zone's boundary is too soft, beside the calculation's noise, to be sure of its frequency or that it's real."]}, "run_times": {"this_property": ["Drawing of randomly displaced supercells: 2 s on 4 vCPUs (AMD EPYC).", "r²SCAN+rVV10 single point, 90 runs: from 7 s (48 atoms, 6 k-points) to 54 s (80 atoms, 18 k-points) on 16 vCPUs (AMD EPYC), summing to 23 min.", "r²SCAN DFPT permittivity and Born charges with their ground state (16 atoms, 64 k-points, further k-points of its own for the field's response): 74 s on 16 vCPUs (AMD EPYC).", "phono3py and FourPhonon, phonon Boltzmann transport with three-phonon scattering and randomly sampled four-phonon processes, after a fit of force constants to given forces (16 atoms, 507 three-phonon q-points): 7.0 min on 16 vCPUs (AMD EPYC).", "Together these used 8.5 vCPU-hours."]}}